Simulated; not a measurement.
{"formula": "Ni6Sn2Si", "space_group": "P-62m", "property": "electric field gradients and quadrupole couplings", "method": {"name": "r²SCAN", "program": "our DFT code", "known_error": "In our tests on 74 crystals, 83 quadrupole couplings of various elements lay typically 10% from the measured ones, and within 25% four times in five, though small ones can be far off."}, "notes": ["The gradients are for atoms at rest. Vzz is the tensor's principal value of largest size. A coupling is the size of eQVzz/h, for the isotope's tabulated quadrupole moment Q (Stone, IAEA, INDC(NDS)-0833, 2021). A site's number counts its element's sites in the structure's order.", "Spin–orbit coupling is left out, which can move the gradients at and beside Sn. In our tests it moved some heavy elements' by next to nothing, and Bi's in Bi₂Se₃ by over half."], "caution": "Some of these results are doubtful; see the notes after them.", "structure": {"cell": {"a": 6.484, "c": 3.251}, "sites": [["Ni", "3f", 0.2393, 0, 0], ["Ni", "3g", 0.6389, 0, 0.5], ["Sn", "2c", "1/3", "2/3", 0], ["Si", "1b", 0, 0, 0.5]], "relaxed_in": "r²SCAN", "starting_structure": "a calculated one from the Open Quantum Materials Database"}, "values": {"sites": {"Ni1": {"Vzz_1e21_V_per_m2": -2.79, "asymmetry": 0.72, "Vzz_axis": "at right angles to c", "isotope": "61Ni", "quadrupole_coupling_size_MHz": 10.9, "highest_NQR_line_MHz": 5.91}, "Ni2": {"Vzz_1e21_V_per_m2": -0.2, "asymmetry": 0.65, "Vzz_axis": "at right angles to c (towards a neighbouring Si)", "isotope": "61Ni", "quadrupole_coupling_size_MHz": 0.786, "highest_NQR_line_MHz": 0.42}, "Sn": {"Vzz_1e21_V_per_m2": 12.8, "asymmetry": 0.0}, "Si": {"Vzz_1e21_V_per_m2": -0.25, "asymmetry": 0.0}}}, "ground_state": {"method": "r²SCAN", "program": "our DFT code", "energy_above_hull_meV_per_atom": 86, "magnetic_order": "none"}, "notes_on_the_results": {"notes": ["At Ni2, a coarser mesh of k-points changes the gradient by 7%.", "By Löwdin's projections, Ni1's d orbitals hold 8.96 electrons, and dxy + dx²−y² − (dxz + dyz)/2 − dz² is −0.02, with z along the axis of Vzz; Ni2's d orbitals hold 8.97 electrons, and dxy + dx²−y² − (dxz + dyz)/2 − dz² is +0.01, with z along the axis of Vzz. These counts move charge from anions to cations, so they compare only between sites with like neighbours, and to about 0.03 electron. A positive imbalance makes Vzz more positive, but uneven p orbitals, which aren't counted, often outweigh it.", "The gradient at Ni1 and Ni2 is less sure than the known error says. In our repeats of gradients over 0.3 × 10²¹ V/m² that passed our other checks, our DFT code's and VASP's sizes differed by over a quarter at 17 of 48 sites of Ni and 12 of 44 of Ir, against 4% of all others.", "At Sn and Si, a coarser mesh of k-points may change the gradient by up to a quarter, or by 0.04 × 10²¹ V/m² where it is small."]}, "run_times": {"this_property": ["Our DFT code, r²SCAN single point with electric field gradients (9 atoms, 4,225 k-points): 37 s on 16 vCPUs (Intel Xeon).", "Our DFT code, r²SCAN single point with electric field gradients (9 atoms, 2,000 k-points): 2.1 min on 4 vCPUs (Intel Xeon).", "Our DFT code, r²SCAN single point (9 atoms, 960 k-points): 75 s on 4 vCPUs (Intel Xeon).", "Together these used 23 vCPU-minutes."]}}